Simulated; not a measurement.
{"material": "Fm-3m HoS(100) on I4/mmm Pt₂Si(112)", "family": "joints between two conductors", "design": {"substrate": "Pt2Si", "film": "HoS", "fit": 1}, "method": "One abrupt interface between two stoichiometric slabs in vacuum, at 0 K, with the film strained to the substrate. Indices are on the axes of each space group's standard setting. Each crystal was relaxed beforehand in r²SCAN+rVV10 in VASP. The learned potential PET-MAD ranked its faces and endings, and with D3 chose the arrangement, and but for magnetic metals and some other magnets set the film's thinning and inner displacements and each slab's far face, which DFT holds as they are. r²SCAN+rVV10 in our DFT code (PAW, 480 eV, dipole correction) relaxed up to 6 Å on each side of the interface, and the same atoms of each slab alone, for up to three pairs of endings. The values are those of the pair with the highest work of separation less the cost of its two cuts, which is the potential's less what the bare slabs gain in DFT.", "check_against_measurements": {"summary": "The works were compared with published values for 30 pairs. The 6 pairs of solid elements, whose values rest on estimated surface energies, were 0.27 J/m² off (root mean square), but the 24 of a metal on a carbide, nitride or boride, mostly measured as liquid drops and then raised by 28% (the median by which the solid metals' calculated surface energies exceed their liquids' measured surface tensions), were 1.3 J/m² too high on average, and their differences hardly beat predicting none (1.15 against 1.26 J/m²). The work functions of 41 faces, nearly all of elements, were 0.31 eV off, and 0.11 eV too low on average. Works between other compounds, and the distance, are unchecked. About a fifth of the library was added after this comparison: most of its magnets, ordered alloys and semimetals, every crystal of over 24 atoms, and those with Pr, Nd or a noble gas.", "properties": {"work of separation": {"bar": "missed, with an error in a change of 1.18 J/m², against a bar of 0.45 and 1.44 for predicting no change", "least_change_taken_as_resolved": "1.45 J/m²"}, "contact potential": {"bar": "missed, with an error in a change of 0.41 eV, against a bar of 0.30 and 0.82 for predicting no change", "least_change_taken_as_resolved": "0.45 eV"}}}, "warnings": ["The 4f electrons of Ho are held in the core, as for a trivalent atom, by pslibrary's PAW files with an added f projector that was set by agreement with VASP.", "Nothing tests how far the two crystals would react in time, or whether this interface could be grown. Other faces, endings or oxygen contents can give very different values."], "caution": "Some of these results are doubtful; see the notes after them.", "substrate": {"formula": "Pt2Si", "space_group": "I4/mmm", "lattice_lengths_A": [3.938, 3.938, 5.954], "face": "(112)", "cells_in_the_ending": 1, "outer_planes_before_relaxing": "Pt₂Si, Pt₂Si at 2.0 Å", "on_the_relaxed_bare_face": "each element's outermost atom lies at a depth of 0.0 Å for Si and 0.1 Å for Pt", "bare_work_function_eV": 5.29}, "film": {"formula": "HoS", "space_group": "Fm-3m", "lattice_lengths_A": [5.457, 5.457, 5.457], "face": "(100)", "cells_in_the_ending": 1, "outer_planes_before_relaxing": "HoS, HoS at 2.7 Å", "on_the_relaxed_bare_face": "each element's outermost atom lies at a depth of 0.0 Å for S and 0.4 Å for Ho", "note": "The lattice lengths are the unstrained crystal's, and the bare levels the strained film's.", "bare_work_function_eV": 2.39}, "fit": "6 cells of HoS(100) on 4 of Pt₂Si(112), with [001] along [1-10], in 90.8 Å² and 132 atoms; the film is strained by +2.1% and −0.4% in the plane and +0.0% along its normal", "values": {"work_of_separation_J_per_m2": 2.38, "shortest_distance_across_A": 2.85, "contact_potential_eV": -2.9}, "standard_errors": {}, "definitions": {"work_of_separation_J_per_m2": "The energy to part the interface into two relaxed slabs, with the film still strained.", "shortest_distance_across_A": "The shortest distance between an atom of the substrate and one of the film.", "contact_potential_eV": "The film's work function less the substrate's, on the bare faces that join."}, "search": ["the learned potential PET-MAD, with D3's dispersion, relaxed 32 placings, and has a work of separation of 2.50 J/m² for this one", "Pt₂Si ends, before relaxing and in one cell of its face, in Pt₂Si, Pt₂Si at 2.0 Å", "HoS ends, before relaxing and in one cell of its face, in HoS, HoS at 2.7 Å", "the potential has no spin, and was given Y in place of Ho"], "other_endings": [], "bonding": "shortest distance across 2.85 Å (Ho–Pt, the film's atom first); contacts within 1.17 times their covalent radii and 0.7 Å of both atoms' shortest: Ho–Pt 17.6 per nm² at 2.85–3.22 Å, Ho–Si 8.8 per nm² at 2.89–3.52 Å", "structure": {"cell_A": [[0.0, 5.569, 0.0], [-16.306, 0.0, 0.0], [0.0, 0.0, 38.4]], "symbols": "Pt Pt Si Pt Pt Si Pt Pt Si Pt Pt Si Pt Pt Si Pt Pt Si Pt Pt Si Pt Pt Si Pt Pt Si Pt Pt Si Pt Pt Si Pt Pt Si Pt Pt Si Pt Pt Si Pt Pt Si Pt Pt Si Pt Pt Si Pt Pt Si Pt Pt Si Pt Pt Si Pt Pt Si Pt Pt Si Pt Pt Si Pt Pt Si Ho S Ho S Ho S Ho S Ho S Ho S Ho S Ho S Ho S Ho S Ho S Ho S Ho S Ho S Ho S Ho S Ho S Ho S Ho S Ho S Ho S Ho S Ho S Ho S Ho S Ho S Ho S Ho S Ho S Ho S", "substrate_atoms": 72, "positions_from_the_learned_potential_A": [[-11.85, 1.43, 7.06], [-11.85, 4.14, 7.07], [-9.82, 2.79, 6.95], [-9.83, 4.19, 9.02], [-9.82, 1.39, 9.02], [-11.87, 0.0, 8.95], [-11.89, 1.39, 11.01], [-11.9, 4.18, 11.01], [-9.86, 2.79, 11.01], [-9.87, 4.17, 13.03], [-9.87, 1.4, 13.03], [-11.89, 0.0, 13.03], [-11.88, 1.4, 15.02], [-11.88, 4.17, 15.02], [-9.87, 2.79, 15.15], [-9.87, 4.19, 17.19], [-9.87, 1.38, 17.19], [-11.94, 0.0, 17.03], [-7.78, 1.43, 7.06], [-7.78, 4.14, 7.07], [-5.74, 2.79, 6.95], [-5.75, 4.19, 9.02], [-5.75, 1.39, 9.02], [-7.79, 0.0, 8.95], [-7.82, 1.39, 11.01], [-7.82, 4.18, 11.01], [-5.78, 2.79, 11.01], [-5.81, 4.17, 13.02], [-5.81, 1.39, 13.02], [-7.84, 0.0, 13.03], [-7.86, 1.4, 15.02], [-7.86, 4.17, 15.02], [-5.79, 2.79, 15.1], [-5.78, 4.22, 17.06], [-5.78, 1.35, 17.06], [-7.8, 0.0, 17.03], [-3.7, 1.43, 7.06], [-3.7, 4.14, 7.07], [-1.66, 2.79, 6.95], [-1.67, 4.19, 9.02], [-1.67, 1.39, 9.02], [-3.71, 0.0, 8.95], [-3.74, 1.39, 11.01], [-3.74, 4.18, 11.01], [-1.71, 2.79, 11.01], [-1.71, 4.18, 13.01], [-1.71, 1.39, 13.01], [-3.76, 0.0, 13.01], [-3.75, 1.41, 14.98], [-3.75, 4.16, 14.98], [-1.71, 2.78, 15.11], [-1.72, 4.18, 17.1], [-1.72, 1.39, 17.1], [-3.69, 0.0, 16.94], [-15.93, 1.43, 7.06], [-15.93, 4.14, 7.07], [-13.89, 2.79, 6.95], [-13.9, 4.19, 9.02], [-13.9, 1.39, 9.02], [-15.94, 0.0, 8.95], [-15.97, 1.39, 11.01], [-15.97, 4.18, 11.01], [-13.94, 2.79, 11.01], [-13.92, 4.17, 13.02], [-13.92, 1.39, 13.02], [-15.97, 5.57, 13.01], [-15.99, 1.41, 14.98], [-15.99, 4.16, 14.98], [-13.94, 2.78, 15.1], [-13.96, 4.22, 17.06], [-13.96, 1.35, 17.06], [-16.05, 0.0, 16.94], [-9.87, 0.0, 31.14], [-9.87, 2.79, 31.45], [-9.87, 2.79, 28.58], [-9.87, 0.0, 28.52], [-9.86, 0.0, 25.8], [-9.86, 2.79, 25.8], [-9.87, 2.79, 23.11], [-9.87, 0.0, 22.98], [-9.87, 5.57, 19.89], [-9.87, 2.78, 20.48], [-15.3, 0.0, 31.14], [-15.3, 2.79, 31.45], [-15.3, 2.79, 28.58], [-15.3, 0.0, 28.52], [-15.3, 0.0, 25.8], [-15.3, 2.79, 25.8], [-15.29, 2.79, 23.01], [-15.29, 0.0, 22.93], [-15.15, 0.0, 19.7], [-15.32, 2.79, 20.28], [-12.58, 2.79, 31.14], [-12.58, 0.0, 31.45], [-12.58, 0.0, 28.58], [-12.58, 2.79, 28.52], [-12.58, 2.79, 25.8], [-12.58, 0.0, 25.8], [-12.58, 5.57, 23.05], [-12.59, 2.79, 23.02], [-12.16, 2.79, 18.79], [-12.52, 0.0, 20.35], [-4.43, 0.0, 31.14], [-4.43, 2.79, 31.45], [-4.43, 2.79, 28.58], [-4.43, 0.0, 28.52], [-4.43, 0.0, 25.8], [-4.43, 2.79, 25.8], [-4.44, 2.79, 23.01], [-4.44, 0.0, 22.93], [-4.6, 0.01, 19.7], [-4.41, 2.79, 20.29], [-1.71, 2.79, 31.14], [-1.71, 0.0, 31.45], [-1.71, 0.0, 28.58], [-1.71, 2.79, 28.52], [-1.71, 2.79, 25.8], [-1.71, 0.0, 25.8], [-1.71, 0.0, 23.07], [-1.71, 2.79, 22.98], [-1.72, 2.79, 19.64], [-1.71, 0.0, 20.39], [-7.15, 2.79, 31.14], [-7.15, 0.0, 31.45], [-7.15, 0.0, 28.58], [-7.15, 2.79, 28.52], [-7.15, 2.79, 25.8], [-7.15, 0.0, 25.8], [-7.15, 0.0, 23.05], [-7.14, 2.79, 23.02], [-7.59, 2.79, 18.79], [-7.23, 5.56, 20.35]], "relaxed_positions_A": [[-11.85, 1.43, 7.06], [-11.85, 4.14, 7.07], [-9.82, 2.79, 6.95], [-9.83, 4.19, 9.02], [-9.82, 1.39, 9.02], [-11.87, 0.0, 8.95], [-11.89, 1.39, 11.01], [-11.9, 4.18, 11.01], [-9.86, 2.79, 11.01], [-9.86, 4.17, 13.03], [-9.86, 1.4, 13.03], [-11.89, 0.0, 13.02], [-11.88, 1.4, 15.02], [-11.88, 4.17, 15.02], [-9.87, 2.79, 15.13], [-9.87, 4.2, 17.18], [-9.87, 1.37, 17.18], [-11.94, 0.0, 17.04], [-7.78, 1.43, 7.06], [-7.78, 4.14, 7.07], [-5.74, 2.79, 6.95], [-5.75, 4.19, 9.02], [-5.75, 1.39, 9.02], [-7.79, 0.0, 8.95], [-7.82, 1.39, 11.01], [-7.82, 4.18, 11.01], [-5.78, 2.79, 11.01], [-5.8, 4.17, 13.03], [-5.8, 1.4, 13.03], [-7.83, 0.0, 13.02], [-7.85, 1.4, 15.02], [-7.85, 4.17, 15.02], [-5.79, 2.78, 15.1], [-5.78, 4.22, 17.04], [-5.78, 1.35, 17.04], [-7.8, 0.0, 17.04], [-3.7, 1.43, 7.06], [-3.7, 4.14, 7.07], [-1.66, 2.79, 6.95], [-1.67, 4.19, 9.02], [-1.67, 1.39, 9.02], [-3.71, 0.0, 8.95], [-3.74, 1.39, 11.01], [-3.74, 4.18, 11.01], [-1.71, 2.79, 11.01], [-1.71, 4.17, 13.02], [-1.71, 1.4, 13.02], [-3.75, 0.0, 13.0], [-3.75, 1.4, 14.98], [-3.75, 4.17, 14.98], [-1.71, 2.78, 15.11], [-1.71, 4.19, 17.08], [-1.71, 1.38, 17.08], [-3.69, 0.0, 16.96], [-15.93, 1.43, 7.06], [-15.93, 4.14, 7.07], [-13.89, 2.79, 6.95], [-13.9, 4.19, 9.02], [-13.9, 1.39, 9.02], [-15.94, 0.0, 8.95], [-15.97, 1.39, 11.01], [-15.97, 4.18, 11.01], [-13.94, 2.79, 11.01], [-13.92, 4.17, 13.03], [-13.92, 1.4, 13.03], [-15.97, 5.57, 13.0], [-15.98, 1.4, 14.98], [-15.98, 4.17, 14.98], [-13.93, 2.78, 15.1], [-13.95, 4.22, 17.04], [-13.95, 1.35, 17.04], [-16.04, 0.0, 16.96], [-9.87, 0.0, 31.05], [-9.87, 2.79, 31.36], [-9.87, 2.79, 28.49], [-9.87, 0.0, 28.42], [-9.87, 0.0, 25.71], [-9.87, 2.79, 25.71], [-9.87, 2.79, 23.02], [-9.87, 0.0, 22.91], [-9.87, 5.57, 19.89], [-9.87, 2.79, 20.42], [-15.3, 0.0, 31.05], [-15.31, 2.79, 31.36], [-15.3, 2.79, 28.49], [-15.3, 0.0, 28.42], [-15.3, 0.0, 25.71], [-15.3, 2.79, 25.71], [-15.3, 2.79, 22.92], [-15.29, 0.0, 22.88], [-15.15, 0.0, 19.71], [-15.34, 2.79, 20.26], [-12.59, 2.79, 31.05], [-12.59, 0.0, 31.36], [-12.59, 0.0, 28.49], [-12.59, 2.79, 28.42], [-12.58, 2.79, 25.71], [-12.58, 0.0, 25.71], [-12.58, 5.57, 22.95], [-12.59, 2.79, 22.97], [-12.13, 2.79, 18.73], [-12.52, 0.0, 20.28], [-4.43, 0.0, 31.05], [-4.43, 2.79, 31.36], [-4.43, 2.79, 28.49], [-4.43, 0.0, 28.42], [-4.43, 0.0, 25.71], [-4.43, 2.79, 25.71], [-4.44, 2.79, 22.92], [-4.44, 0.0, 22.88], [-4.59, 0.0, 19.71], [-4.39, 2.79, 20.26], [-1.72, 2.79, 31.05], [-1.72, 0.0, 31.36], [-1.72, 0.0, 28.49], [-1.72, 2.79, 28.42], [-1.71, 2.79, 25.71], [-1.71, 0.0, 25.71], [-1.71, 0.0, 22.98], [-1.71, 2.79, 22.93], [-1.71, 2.79, 19.56], [-1.71, 0.0, 20.35], [-7.15, 2.79, 31.05], [-7.15, 0.0, 31.36], [-7.15, 0.0, 28.49], [-7.15, 2.79, 28.42], [-7.15, 2.79, 25.71], [-7.15, 0.0, 25.71], [-7.16, 0.0, 22.95], [-7.15, 2.79, 22.97], [-7.6, 2.79, 18.73], [-7.22, 5.57, 20.28]], "largest_force_eV_per_A": 0.026}, "notes_on_the_results": {"known_limit": "Where our DFT code holds a lanthanide's 4f shell in the core, it uses pslibrary's PAW files with an added f projector. That projector was set by agreement with VASP, so a repeat in VASP isn't wholly independent. ", "warnings": ["The joined cell has rearranged, moving an atom of Ho in HoS by 1.6 Å, and another search could end elsewhere."]}, "run_times": ["structure search with the learned potential PET-MAD and D3 (132 atoms): 193 s on 16 vCPUs (AMD EPYC).", "r²SCAN+rVV10 relaxation of a slab in our DFT code, 3 runs (60 to 132 atoms): 99 to 743 s each on 16 vCPUs (AMD EPYC, Intel Xeon).", "r²SCAN+rVV10 single point of a slab in our DFT code, 3 runs (60 to 132 atoms): 36 to 310 s each on 16 vCPUs (AMD EPYC, Intel Xeon)."]}